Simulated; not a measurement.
{"formula": "K4WO5", "space_group": "P-1", "property": "Bader charges", "method": {"name": "r²SCAN, with Bader's analysis of the density", "program": "our DFT code", "known_error": "In our tests on over 100 crystals, our DFT code's and VASP's mean charges of an element differed by 0.01 e in the median, and by about 0.3 e at most, in perchlorates, where our DFT code's match a calculation with all the electrons."}, "notes": ["Sites are numbered by element in the order of the structure's list, and are given only where an element's atoms differ by 0.05 e or more.", "A Bader charge is not an oxidation state: in a salt it's usually smaller, and in an alloy it also counts how the atoms share the space.", "Our own script averages the atoms' charges, and gives any maximum of the density on a bond between two like atoms of a non-metal or metalloid to those atoms.", "The values leave out spin–orbit coupling.", "The remaining notes are on the crystal's structure and ground state.", "In a wide-gap oxide of Ti, V, Nb, Ta, Mo or W, the gap in r²SCAN is typically 0 to 15% below the measured edge of absorption, by our tests."], "caution": "The crystal's structure or ground state is in some doubt; see the notes after the results.", "structure": {"cell": {"a": 6.262, "b": 10.2, "c": 16.892, "alpha": 94.39, "beta": 92.46, "gamma": 96.2}, "sites": [["K", "2i", 0.0098, 0.0091, 0.179], ["K", "2i", 0.0583, 0.579, 0.4163], ["K", "2i", 0.0776, 0.1916, 0.0044], ["K", "2i", 0.0787, 0.349, 0.2184], ["K", "2i", 0.2304, 0.5385, 0.0574], ["K", "2i", 0.2457, 0.9538, 0.4284], ["K", "2i", 0.2669, 0.4073, 0.8519], ["K", "2i", 0.28, 0.1148, 0.6541], ["K", "2i", 0.4308, 0.9102, 0.0942], ["K", "2i", 0.4449, 0.1613, 0.29], ["K", "2i", 0.4466, 0.5006, 0.6791], ["K", "2i", 0.459, 0.2968, 0.4957], ["W", "2i", 0.0624, 0.7755, 0.5922], ["W", "2i", 0.2177, 0.7315, 0.2489], ["W", "2i", 0.3982, 0.7444, 0.9025], ["O", "2i", 0.037, 0.8827, 0.6836], ["O", "2i", 0.0496, 0.3088, 0.7127], ["O", "2i", 0.072, 0.1815, 0.499], ["O", "2i", 0.0888, 0.7578, 0.1461], ["O", "2i", 0.1387, 0.6362, 0.9238], ["O", "2i", 0.1851, 0.3367, 0.3804], ["O", "2i", 0.2119, 0.6287, 0.5815], ["O", "2i", 0.2715, 0.8968, 0.9264], ["O", "2i", 0.3238, 0.8833, 0.573], ["O", "2i", 0.342, 0.1578, 0.125], ["O", "2i", 0.3423, 0.5908, 0.2057], ["O", "2i", 0.3529, 0.9026, 0.2523], ["O", "2i", 0.3583, 0.7166, 0.3505], ["O", "2i", 0.3706, 0.6618, 0.8012], ["O", "2i", 0.4598, 0.3199, 0.013]], "relaxed_in": "r²SCAN", "starting_structure": "a calculated one from the Materials Project"}, "values": {"mean_charges_e": {"K": 0.84, "W": 2.96, "O": -1.26}, "charges_of_unlike_sites_e": {"O1": -1.25, "O2": -1.23, "O3": -1.22, "O4": -1.32, "O5": -1.3, "O6": -1.3, "O7": -1.25, "O8": -1.25, "O9": -1.3, "O10": -1.29, "O11": -1.22, "O12": -1.25, "O13": -1.3, "O14": -1.23, "O15": -1.24}, "mean_basin_volumes_Å3": {"K": 19.8, "W": 10.4, "O": 17.5}}, "ground_state": {"method": "r²SCAN", "program": "our DFT code", "energy_above_hull_meV_per_atom": 0, "magnetic_order": "none"}, "notes_on_the_results": {"notes": ["The remaining notes are on the crystal's structure and ground state.", "Only estimates put some other structures of this formula higher, so one may still be lower. They rest partly on a stored DFT result in VASP's r²SCAN+rVV10, shifted by a fit to the scale of our DFT code's r²SCAN, and partly on a structure that a learned potential relaxed, and DFT didn't."]}, "run_times": {"this_property": ["Our DFT code, r²SCAN single point with Bader charges (60 atoms, 40 k-points): 59 s on 16 vCPUs (AMD EPYC)."]}}